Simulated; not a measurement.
{"defect": "a vacancy of O", "passivant": "F", "place": "0.0 Å into the bixbyite In₂O₃ from interface 1, bixbyite In₂O₃(001) under amorphous Al₂O₃", "stack": "amorphous Al₂O₃ on bixbyite In₂O₃(001)", "series": ["the passivants of one O vacancy (at O172, a vacancy of O) in a stack of amorphous Al₂O₃ on bixbyite In₂O₃(001), by the passivant", "F at the O vacancy of bixbyite In₂O₃ in a stack of amorphous Al₂O₃ on bixbyite In₂O₃(001), by its depth at interface 1, bixbyite In₂O₃(001) under amorphous Al₂O₃"], "model": "The clean cell has 230 atoms and is 10.2 × 10.2 Å in the plane. It repeats 15 Å of bixbyite In₂O₃ and 12 Å of amorphous Al₂O₃, with no vacuum. The periodic stack has 15 Å of bixbyite In₂O₃(001), at its own lattice, and 12 Å of amorphous Al₂O₃, with two abrupt interfaces and no hydrogen. The glass was melted and quenched between the crystal's faces, with springs to keep the crystal whole, on the learned potential NEP89, and then annealed on the learned potential PET-MAD, while a restraint kept the layers from polarising along the normal. This one was chosen from 8 that r²SCAN relaxed, by their energies, gaps, built-in fields and odd coordinations. r²SCAN aged it by keeping whichever of 140 local disturbances lowered it, and relaxed its atoms and its period. It is one model of many possible local structures. The disorder of so small a cell leaves a built-in field of about 0.5 V/nm in the film, in HSE06, which shifts its levels with depth.", "method": "Plane-wave PAW DFT in our DFT code, with waves that fade out about a cutoff of 510 eV and end at 561, the one k-point (¼, ¼, ¼) and 0.01 eV of Gaussian smearing. The meta-GGA r²SCAN and the screened hybrid HSE06 each relaxed all the atoms, at a fixed lattice. The learned potential PET-MAD, which knows no charge, relaxed 44 starts of the bare defect and 46 with the passivant, and proposed their forms. Rough neutral single points, and then the relaxed states' orbitals, suggested which charges could be stable with the Fermi level between about -0.2 and 4.2 eV on HSE06's scale below. No charge past ±4 was tried, nor past ±2 in a cell that differs from the clean one only by an O atom or an added H. r²SCAN relaxed the likeliest forms, and any that were built by rule, with the charge +2, +1 or 0 when bare and +1 or 0 with the passivant. In each charge that the bare defect or the passivated one held, it also relaxed any new form among the lowest two that another learned potential found from those forms and 32 or more distortions. For the bare and the passivated defect that search had two rounds, whose starts and forms are counted together, repeats included. The second had more and other distortions, and handed up to twice as many forms to r²SCAN. HSE06 relaxed the lowest of them, and further starts. Each charge's lowest state was then solved again with a free spin and a search for lower electronic states. A charge counts only if it stays at the defect, and its periodic images are removed by this study's own solution of Komsa and Pasquarello's model for layered dielectrics. The single points are only of the charges that HSE06 holds. So small a cell can't show a shallow level. A layer's band edges are calculated apart, in the same functional on a k-mesh, and lined up by the potential at its inner atoms. They are the bulk material's, and lack a thin layer's confinement, though a monolayer's are those of the lone sheet. A crystal's have r²SCAN's shift from spin–orbit coupling, which nothing else has, and a glass's lie in the tails of its bands. No energy has vibrations or temperature.", "known_errors": "Against 10 measured activation energies of H₂'s reaction with dangling bonds and of the H's loss, with zero-point terms, HSE06 was 0.35 eV off on average (16% of their size). That missed our marks, but beat predicting no change between like cases. The others' mean misses were: HISS 0.36 eV (17%), r²SCAN 0.39 eV (18%). At the Si and Ge of a channel, its barriers counted from H₂ in the gas were on average 0.33 eV too low (21%), and its energies to free an H atom 0.48 eV too high (18%). Some of the measured barriers count from H₂ dissolved in the oxide, which could move that first error by 0.1 eV (6%) either way. Those are all in Si, SiGe, SiC or SiO₂, and no other material's, passivant's or step's energy was checked. r²SCAN's anharmonic X–H stretches were on average 2.6% from 12 measured ones, some of them on free surfaces. That failed our check, as it did no better between like cases than predicting no change. Against 10 measured levels of dangling bonds at Si and SiC under SiO₂, HSE06 was 0.58 eV off on average (28% of the gap). That failed our check, as it did no better between like cases than predicting no change. On Si its +1/0 levels were on average 0.31 eV too low (28%), and its 0/−1 levels 0.13 eV too high (12%). On SiC those of a C adatom over a second-layer C, which may not be the measured centre, were 2.01 eV too high (62%). Against 46 measured levels of main-group defects in bulk crystals, placed in the middle of such stacks' channels, HSE06 gave a value for 43, and was 0.13 eV off on average (7% of the gap). That missed our marks, but beat predicting no change between like cases. Against 24 measured levels of transition metals placed likewise, HSE06 was 0.18 eV off on average (13% of the gap). That passed our check. Against 9 measured levels in insulators, which are less surely assigned, HSE06 gave a value for 7, and was 0.54 eV off on average (8% of the insulator's calculated gap), mostly too low. That missed our marks, but beat predicting no change between like cases. Against 36 measured valence offsets at insulators, HSE06 was 0.73 eV off on average (36% of their size), mostly too low. That missed our marks, but beat predicting no change between like cases. HSE06's isotropic hyperfine couplings were a median of 22% from 9 measured ones. That missed our marks, but beat predicting no change between like cases. A 4×4 k-mesh moved r²SCAN's formation energies of seven defects by up to 0.03 eV (about 1%) in a stack on Si that is 12 Å wide, and a Si vacancy's by 0.18 eV (about 5%) in one of 11 Å. The search for forms had one round unless the method says two, and it can miss a lower one, above all in a glass. After one round, a harder search put some charge over 0.1 eV lower in r²SCAN in 18 of 70 random defects, by 0.55 eV on average (19% of those formation energies) and up to 1.3. After two, a third round did so in 8 of 50 others, by 0.47 eV on average (23% of those formation energies) and up to 1.0. A state with fewer than two unpaired electrons had our DFT code's light search for lower electronic states, and its standard one lowered none of 180 such states. In 139 defects, VASP's r²SCAN levels on the same structures differed by 0.02 eV on average (0.8% of the first layer's HSE06 gap). In 73 cases drawn at random, a wider search from another seed found a passivated form over 0.1 eV lower in r²SCAN for 21, by up to 3.44 eV (74% of its binding energy). In 69 cases, VASP's r²SCAN binding energy on the same structures differed by 0.03 eV on average (0.5%).", "notes": ["The lone interstitial: In HSE06's charge −1 it brings the new bonds In24–F231, In27–F231, In32–F231, Al127–O194, Al133–O230 and Al139–O204. Charge +1 is lower in part of the gap, with holes in a new bond between two of the stack's anions beside the F.", "Bare: At a level outside the gap of bixbyite In₂O₃, one of the two charges would in time give its carrier to those bands. It stays at the defect here, since this thin cell's gap is wider or its own atoms hold it.", "With the passivant: Other charges were tried only in r²SCAN, which gave none that HSE06 took up. This cell can't show a shallow level.", "With the passivant: The defect may have further levels in its own layer's wider gap, since a charge whose orbital lies in the bands of bixbyite In₂O₃ can't be kept on it here.", "Bare: In a separate study of the same states, a cell of twice the area moved HSE06's level +2/+1 by +0.40 eV (15% of the gap). So the levels aren't converged to better than that."], "conventions": "Edges, levels and orbitals count from each functional's own valence edge of bixbyite In₂O₃, where that layer comes nearest to the bare defect, though a lone interstitial inside that layer counts from the edge at its own place. A built-in field makes that edge vary with depth, which moves any energy that changes the charge. A binding energy is what it takes to remove the passivant, and a reaction energy is negative where passivation gives energy off. An energy at an edge or at mid-gap has the Fermi level there in bixbyite In₂O₃, and each defect in its lowest held charge. Atoms keep their numbers in the clean stack, added ones follow those, and z runs across the layers. Each near atom is at its periodic image nearest the defect, so a bond may cross the cell's edge. An IAO charge is an atom's charge in our DFT code's intrinsic atomic orbitals.", "band_edges_eV": {"HSE06": {"bixbyite In₂O₃": {"valence": 0.0, "conduction": 2.6}, "amorphous Al₂O₃": {"valence": -0.17, "conduction": 5.26}}, "HISS": {"bixbyite In₂O₃": {"valence": 0.0, "conduction": 3.55}, "amorphous Al₂O₃": {"valence": -0.26, "conduction": 6.25}}, "TASK": {"bixbyite In₂O₃": {"valence": 0.0, "conduction": 2.67}, "amorphous Al₂O₃": {"valence": -0.13, "conduction": 5.99}}, "r²SCAN": {"bixbyite In₂O₃": {"valence": 0.0, "conduction": 1.67}, "amorphous Al₂O₃": {"valence": -0.05, "conduction": 4.32}}, "G₀W₀ from HSE06, in the bulk crystal, on HSE06's scale, with no like correction to the defect's levels": {"known_error": "G₀W₀'s edges aren't shown to be better than the hybrids'. It has no vertex terms or vibrations, its gap of Si is 1.41 eV, or 26% over the 1.12 measured at room temperature, and a start from r²SCAN made seven crystals' gaps 6 to 15% narrower.", "bixbyite In₂O₃": {"valence": -0.86, "conduction": 2.54}}}, "binding_energy_eV": {"against a free F atom": {"with both in charge +1": {"HSE06": 6.79, "HISS": 7.11, "r²SCAN": 7.0}, "at the valence edge": {"HSE06": 4.14, "HISS": 3.83, "r²SCAN": 5.24}, "at mid-gap": {"HSE06": 5.45, "HISS": 5.6, "r²SCAN": 6.07}, "at the conduction edge": {"HSE06": 6.14, "HISS": 6.11, "r²SCAN": 6.53}}, "against interstitial F, as found at one place 7.2 Å into the bixbyite In₂O₃": {"at the valence edge, with that as the fluoride ion": {"HSE06": 4.32, "r²SCAN": 4.25}, "at mid-gap, with that as the fluoride ion": {"HSE06": 4.32, "r²SCAN": 4.25}, "at the conduction edge, with that as the fluoride ion": {"HSE06": 3.72, "r²SCAN": 3.88}, "at the valence edge, with that in its lowest charge, which in HSE06 is +1": {"r²SCAN": 3.14}, "at mid-gap, with that in its lowest charge, which in HSE06 is +1": {"HSE06": 4.06, "r²SCAN": 4.25}}}, "reaction_energy_at_mid-gap_eV": {"exchanging atoms with F₂ molecules": {"HSE06": -4.67, "HISS": -4.95, "r²SCAN": -5.22}}, "effect on the gap of bixbyite In₂O₃": {"bare, it has a deep level in the gap; with the passivant, it has the charge +1 across the gap, as a fixed charge or an ionised donor": ["HSE06", "HISS", "r²SCAN"]}, "lowest_held_charges_as_the_Fermi_level_rises_through_that_gap": {"bare": {"HSE06": ["+2", "0"], "HISS": ["+2", "0"], "TASK": ["+2", "0"], "r²SCAN": ["+2", "0"]}, "passivated": {"HSE06": ["+1"], "HISS": ["+1"], "r²SCAN": ["+1"]}}, "charge_transition_levels_eV": {"bare": {"+2/0": {"HSE06": 2.3, "HISS": 2.91, "TASK": 1.67, "r²SCAN": 1.48}, "+1/0, which are never the lowest together in HSE06": {"HSE06": 1.95, "HISS": 2.54, "TASK": 1.3, "r²SCAN": 1.2}}, "passivated": "No deep level was found."}, "agreement_of_the_functionals": {"spread_of_the_binding_energy_at_mid-gap": "0.62 eV, or 11% of HSE06's binding energy", "all_give_the_reaction_with_the_elements_one_sign": true, "all_give_one_effect_on_the_gap": true}, "bare_at_mid-gap_in_HSE06": [{"charge": "+2", "net_spin_moment_mu_B": 0, "atoms": [{"atom": "Al151", "bonds_angstrom": {"O115": 1.712, "O190": 1.717, "O193": 1.822, "O227": 1.91}, "bond_angles_degrees": [90.6, 95.3, 96.9, 113.9, 118.2, 141.2], "iao_charge": 1.34, "iao_charge_in_the_clean_stack": 1.31}, {"atom": "In48", "bonds_angstrom": {"O100": 2.069, "O114": 2.108, "O97": 2.129, "O193": 2.155, "O206": 2.201}, "iao_charge": 1.25, "iao_charge_in_the_clean_stack": 1.26}, {"atom": "In44", "bonds_angstrom": {"O102": 2.051, "O227": 2.087, "O99": 2.108, "O216": 2.132, "O88": 2.244}, "iao_charge": 1.26, "iao_charge_in_the_clean_stack": 1.28}, {"atom": "In41", "bonds_angstrom": {"O88": 2.116, "O113": 2.152, "O101": 2.155, "O85": 2.165, "O104": 2.172}, "iao_charge": 1.26, "iao_charge_in_the_clean_stack": 1.25}, {"atom": "O227", "bonds_angstrom": {"Al140": 1.869, "Al151": 1.91, "In44": 2.087}, "bond_angles_degrees": [102.3, 125.2, 127.7], "iao_charge": -0.84, "iao_charge_in_the_clean_stack": -0.86}, {"atom": "In43", "bonds_angstrom": {"O103": 2.084, "O219": 2.099, "O114": 2.12, "O85": 2.186, "O98": 2.205}, "iao_charge": 1.26, "iao_charge_in_the_clean_stack": 1.26}, {"atom": "O113", "bonds_angstrom": {"Al130": 1.781, "Al143": 1.919, "In41": 2.152}, "bond_angles_degrees": [102.5, 124.4, 130.4], "iao_charge": -0.85, "iao_charge_in_the_clean_stack": -0.85}, {"atom": "Al156", "bonds_angstrom": {"O171": 1.766, "O117": 1.777, "O199": 1.782, "O180": 1.801}, "bond_angles_degrees": [87.8, 92.4, 105.5, 107.4, 108.2, 151.6], "iao_charge": 1.33, "iao_charge_in_the_clean_stack": 1.31}], "distances_across_the_defect_angstrom": {"Al151–In48": 3.31, "Al151–In44": 3.59, "In48–In44": 4.4}, "new_bonds_angstrom": {"Al151–O227": 1.91}, "broken_bonds_angstrom": {"In41–O227": 2.87, "In43–O113": 2.77, "Al156–O206": 2.8}, "largest_move_of_a_host_atom_angstrom": {"within 5 Å": 0.93, "beyond": 0.17}, "included_correction_for_periodic_images_eV": 0.31}], "passivated_in_HSE06": [{"charge": "+1", "net_spin_moment_mu_B": 0, "atoms": [{"atom": "F231", "bonds_angstrom": {"Al151": 1.78, "In48": 2.366}, "bond_angles_degrees": [92.7], "iao_charge": -0.51}, {"atom": "Al156", "bonds_angstrom": {"O117": 1.777, "O171": 1.779, "O199": 1.787, "O180": 1.81}, "bond_angles_degrees": [88.4, 91.5, 103.6, 106.2, 107.1, 154.2], "iao_charge": 1.34, "iao_charge_in_the_clean_stack": 1.31}, {"atom": "O206", "bonds_angstrom": {"Al143": 1.837, "In46": 2.083, "In48": 2.153}, "bond_angles_degrees": [101.6, 102.9, 124.3], "iao_charge": -0.84, "iao_charge_in_the_clean_stack": -0.82}], "new_bonds_angstrom": {"In48–F231": 2.37, "Al151–F231": 1.78}, "broken_bonds_angstrom": {"Al156–O206": 2.72}, "largest_move_of_a_host_atom_angstrom": {"within 5 Å": 0.32, "beyond": 0.09}, "included_correction_for_periodic_images_eV": 0.07, "near_atoms_angstrom": {"F231": [0.0, 0.0, 0.0], "Al151": [0.58, 1.29, 1.08], "In48": [-1.75, 1.34, -0.85], "In44": [1.52, -1.43, -1.27], "O193": [-0.92, 2.18, 1.12], "O227": [2.76, -0.13, -0.21], "O190": [1.58, 2.33, 0.14], "O115": [1.39, 0.81, 2.52], "O206": [-3.14, 0.07, 0.2], "O102": [-0.09, -2.16, -2.36], "O97": [-0.53, 2.42, -2.21], "O117": [-1.88, -2.74, 0.27], "O100": [-2.44, 0.17, -2.46], "O216": [1.99, -2.97, 0.15], "O88": [2.16, 0.05, -2.87], "Al156": [-2.43, -2.01, 1.79], "O224": [2.9, -1.49, 2.28], "O199": [-2.68, -0.65, 2.92], "In46": [-3.76, -1.25, -1.28], "O180": [-1.28, -3.09, 2.67], "Al143": [-4.24, 1.31, 1.0], "O171": [-4.06, -2.64, 2.13]}}], "higher_forms_with_the_passivant": {"charge +1": {"r²SCAN": [{"eV_higher": 0.49, "net_spin_moment_mu_B": 0, "new_bonds_angstrom": {"In44–O115": 2.19, "In48–O115": 2.1, "Al134–O190": 1.88, "Al151–O217": 1.92, "Al151–F231": 1.96, "Al155–O221": 1.96, "Al156–F231": 1.81}, "broken_bonds_angstrom": {"In45–O190": 4.13, "In47–O118": 3.14, "O115–Al134": 4.74, "O115–Al161": 4.39, "Al128–O221": 2.91, "Al133–O165": 2.61, "Al133–O217": 3.62, "Al150–O196": 2.82}}]}}, "charges_tried_and_not_held_with_the_passivant": {"r²SCAN": {"0": "an electron lay in the stack's own empty states, wholly or in part"}}, "run_times": ["r²SCAN relaxation in our DFT code, 56 runs (229 to 231 atoms): 56 to 687 s each on 16 vCPUs (AMD EPYC, Intel Xeon).", "search of the defect's forms with the learned potential PET-MAD, 6 runs (229 to 231 atoms): 134 to 544 s each on 16 vCPUs (AMD EPYC, Intel Xeon).", "r²SCAN single point with a search for lower states in our DFT code, 8 runs (229 to 231 atoms): 96 to 283 s each on 16 vCPUs (AMD EPYC, Intel Xeon).", "r²SCAN rough single points on the proposed forms in our DFT code, 14 runs (229 to 231 atoms): 33 to 239 s each on 16 vCPUs (AMD EPYC, Intel Xeon).", "relaxations with a learned potential, and not DFT, 14 runs (229 to 231 atoms): 8 to 15 s each on one shared H100.", "HSE06 relaxation in our DFT code (230 atoms): 186 s on 16 vCPUs (AMD EPYC).", "HSE06 single point with a search for lower states in our DFT code (230 atoms): 371 s on 32 vCPUs (AMD EPYC).", "HSE06 relaxation in our DFT code, 9 runs (229 to 231 atoms): 12 to 24 s each on one H200.", "HSE06 single point with a search for lower states in our DFT code, 7 runs (229 to 231 atoms): 26 to 40 s each on one H200.", "HISS single point with a search for lower states in our DFT code, 4 runs (229 to 230 atoms): 40 to 43 s each on one H200.", "HISS single point with a search for lower states in our DFT code (230 atoms): 462 s on 32 vCPUs (AMD EPYC).", "TASK single point with a search for lower states in our DFT code, 4 runs (229 to 230 atoms): 94 to 265 s each on 16 vCPUs (AMD EPYC, Intel Xeon)."]}